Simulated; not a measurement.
{"formula": "K2LiAlH6", "space_group": "R-3m", "property": "phonon spectrum", "method": {"name": "harmonic phonons by finite displacements in r²SCAN", "program": "The DFT code for the forces and phonopy 4.13 for the interpolation, with our own scripts for the force constants and sums", "known_error": "In our tests of r²SCAN on insulators without moments, the highest optical frequency at Γ, without any longitudinal shift, was typically 1.3% from the measured one (91 crystals) and the entropy at 298 K 1.2% (62), with nine in ten within about 6 and 4%, but one soft polar mode was 30% too low."}, "notes": ["The force constants are from frozen waves at 4 distinct wavevectors, on a superlattice that is at least 11 Å across.", "The LO–TO splitting is from Born charges and ε∞ found by perturbation theory with r²SCAN.", "The sums over the modes are given whether or not the crystal survives to each temperature, and leave out anharmonicity and thermal expansion.", "An instability between the calculated wavevectors could be missed, as could a weak one to a uniform strain.", "The Debye temperature is that of a Debye spectrum with the same mean frequency, and can lie far from the usual one, which rests on the sound waves.", "The dispersion's lines are in the reciprocal axes of the conventional cell, and run from Γ up to the wave that doubles the primitive cell. A point with * is interpolated, which is least sure for the lowest branches, and can make a real mode imaginary. At ζ = 0 the longitudinal modes have their shift for that direction.", "Wavevectors q are in the reciprocal axes of the conventional cell.", "The remaining notes are on the crystal's structure and ground state.", "The gap in r²SCAN is typically 20 to 30% too narrow, by our tests."], "values": {"has_imaginary_modes": false, "highest_frequency_cm-1": 1545, "optical_frequencies_at_gamma_cm-1": [104, 104, 114, 114, 115, 121, 133, 143, 143, 169, 207, 207, 217, 217, 245, 271, 271, 297, 297, 413, 441, 443, 447, 447, 508, 528, 528, 735, 742, 742, 773, 787, 787, 793, 850, 850, 876, 876, 946, 946, 949, 965, 965, 997, 1052, 1148, 1148, 1233, 1233, 1288, 1288, 1318, 1318, 1355, 1433, 1541, 1545], "frequencies_at_zone_boundary_cm-1": {"q = (0, 0, 3/2)": [62, 62, 64, 64, 99, 107, 117, 121, 129, 129, 141, 141, 187, 207, 207, 217, 217, 226, 269, 269, 302, 302, 421, 448, 448, 464, 475, 484, 524, 524, 741, 742, 742, 790, 792, 792, 844, 844, 875, 875, 946, 946, 949, 953, 969, 969, 1051, 1054, 1158, 1158, 1215, 1215, 1302, 1302, 1312, 1312, 1419, 1448, 1541, 1545], "q = (0, 1/2, 1)": [98, 102, 105, 107, 112, 115, 115, 122, 125, 132, 136, 158, 175, 209, 212, 217, 225, 231, 273, 273, 285, 297, 383, 433, 454, 505, 515, 527, 573, 576, 738, 758, 771, 794, 795, 827, 860, 873, 879, 897, 907, 921, 960, 963, 963, 995, 1001, 1015, 1136, 1230, 1275, 1279, 1285, 1307, 1314, 1346, 1362, 1406, 1537, 1538], "q = (1/2, 0, 1/2)": [98, 99, 105, 110, 111, 114, 117, 124, 126, 128, 142, 151, 177, 209, 217, 217, 217, 228, 270, 278, 288, 292, 390, 432, 458, 504, 526, 537, 550, 566, 739, 762, 781, 794, 815, 834, 861, 871, 873, 876, 914, 923, 926, 967, 967, 995, 1000, 1026, 1150, 1211, 1261, 1282, 1296, 1310, 1310, 1352, 1384, 1387, 1537, 1538]}, "dispersion_cm-1": {"(ζ, 0, 0)": {"ζ = 0": [0, 0, 0, 104, 104, 114, 114, 115, 121, 133, 143, 143, 169, 207, 210, 217, 233, 245, 271, 271, 297, 310, 413, 441, 443, 447, 447, 508, 528, 528, 735, 742, 759, 773, 787, 793, 823, 850, 876, 876, 947, 947, 949, 965, 965, 997, 998, 1052, 1148, 1148, 1233, 1233, 1288, 1316, 1318, 1355, 1392, 1433, 1541, 1545], "ζ = 3/4*": [72, 80, 97, 97, 109, 113, 118, 125, 130, 133, 135, 138, 178, 208, 212, 216, 218, 228, 271, 272, 293, 305, 398, 445, 451, 483, 495, 511, 542, 546, 744, 750, 774, 791, 802, 807, 835, 852, 874, 880, 933, 938, 948, 957, 969, 985, 1009, 1038, 1154, 1196, 1214, 1265, 1299, 1311, 1323, 1337, 1389, 1417, 1539, 1542], "ζ = 3/2": [98, 102, 105, 107, 112, 115, 115, 122, 125, 132, 136, 158, 175, 209, 212, 217, 225, 231, 273, 273, 285, 297, 383, 433, 454, 505, 515, 527, 573, 576, 738, 758, 771, 794, 795, 827, 860, 873, 879, 897, 907, 921, 960, 963, 963, 995, 1001, 1015, 1136, 1230, 1275, 1279, 1285, 1307, 1314, 1346, 1362, 1406, 1537, 1538]}, "(ζ, ζ, 0)": {"ζ = 0": [0, 0, 0, 104, 104, 114, 114, 115, 121, 133, 143, 143, 169, 207, 210, 217, 233, 245, 271, 271, 297, 310, 413, 441, 443, 447, 447, 508, 528, 528, 735, 742, 759, 773, 787, 793, 823, 850, 876, 876, 947, 947, 949, 965, 965, 997, 998, 1052, 1148, 1148, 1233, 1233, 1288, 1316, 1318, 1355, 1392, 1433, 1541, 1545], "ζ = 1/3*": [99, 103, 107, 111, 113, 116, 122, 123, 125, 129, 133, 154, 176, 211, 217, 221, 227, 228, 269, 279, 280, 295, 382, 430, 495, 504, 518, 531, 554, 576, 760, 760, 771, 804, 822, 835, 849, 876, 878, 897, 904, 918, 921, 963, 964, 999, 1000, 1014, 1198, 1199, 1238, 1250, 1288, 1337, 1346, 1355, 1364, 1378, 1536, 1537], "ζ = 1/2": [98, 102, 105, 107, 112, 115, 115, 122, 125, 132, 136, 158, 175, 209, 212, 217, 225, 231, 273, 273, 285, 297, 383, 433, 454, 505, 515, 527, 573, 576, 738, 758, 771, 794, 795, 827, 860, 873, 879, 897, 907, 921, 960, 963, 963, 995, 1001, 1015, 1136, 1230, 1275, 1279, 1285, 1307, 1314, 1346, 1362, 1406, 1537, 1538]}, "(0, 0, ζ)": {"ζ = 0": [0, 0, 0, 104, 104, 114, 114, 115, 122, 133, 143, 143, 179, 207, 207, 217, 217, 249, 271, 271, 297, 297, 413, 443, 447, 447, 478, 508, 528, 528, 735, 742, 742, 787, 787, 793, 850, 850, 876, 876, 947, 947, 949, 953, 965, 965, 1052, 1054, 1148, 1148, 1233, 1233, 1288, 1288, 1318, 1318, 1419, 1449, 1541, 1545], "ζ = 3/4*": [32, 32, 60, 88, 88, 113, 121, 123, 123, 129, 142, 142, 182, 207, 207, 217, 217, 238, 270, 270, 299, 299, 417, 448, 448, 451, 477, 499, 526, 526, 738, 742, 742, 789, 789, 792, 847, 847, 876, 876, 946, 946, 949, 953, 967, 967, 1052, 1054, 1153, 1153, 1224, 1224, 1295, 1295, 1316, 1316, 1419, 1449, 1541, 1545], "ζ = 3/2": [62, 62, 64, 64, 99, 107, 117, 121, 129, 129, 141, 141, 187, 207, 207, 217, 217, 226, 269, 269, 302, 302, 421, 448, 448, 464, 475, 484, 524, 524, 741, 742, 742, 790, 792, 792, 844, 844, 875, 875, 946, 946, 949, 953, 969, 969, 1051, 1054, 1158, 1158, 1215, 1215, 1302, 1302, 1312, 1312, 1419, 1448, 1541, 1545]}}, "density_of_states": {"bin_width_cm-1": 100, "percent_of_modes": [4, 18, 14, 2, 5, 7, 0, 7, 9, 10, 3, 2, 6, 7, 1, 3]}, "mean_frequency_cm-1": 660, "mean_frequency_by_element_cm-1": {"K": 126, "Li": 317, "Al": 294, "H": 956}, "debye_temperature_of_the_mean_frequency_K": 1266, "widest_gap_cm-1": 159, "branch_groups": [{"branches": 12, "range_cm-1": [0, 158], "kinetic_energy_percent": {"K": 91}}, {"branches": 1, "range_cm-1": [169, 187], "kinetic_energy_percent": {"Al": 55, "Li": 22, "K": 15}}, {"branches": 5, "range_cm-1": [207, 249], "kinetic_energy_percent": {"Al": 73, "K": 13}}, {"branches": 4, "range_cm-1": [269, 310], "kinetic_energy_percent": {"Li": 86}}, {"branches": 1, "range_cm-1": [382, 421], "kinetic_energy_percent": {"Li": 93}}, {"branches": 7, "range_cm-1": [430, 576], "kinetic_energy_percent": {"H": 85, "Li": 12}}, {"branches": 18, "range_cm-1": [735, 1054], "kinetic_energy_percent": {"H": 97}}, {"branches": 10, "range_cm-1": [1136, 1449], "kinetic_energy_percent": {"H": 99}}, {"branches": 2, "range_cm-1": [1536, 1545], "kinetic_energy_percent": {"H": 100}}], "zero_point_energy_meV_per_atom": 122.7, "vibrational_free_energy_meV_per_atom": {"50 K": 123, "100 K": 121, "200 K": 115, "298 K": 103, "600 K": 41, "1000 K": -87}, "vibrational_entropy_J_per_K_mol_atoms": {"50 K": 1.0, "100 K": 3.8, "200 K": 9.2, "298 K": 13.8, "600 K": 25.2, "1000 K": 36.0}, "isochoric_heat_capacity_J_per_K_mol_atoms": {"50 K": 2.4, "100 K": 5.9, "200 K": 9.9, "298 K": 13.1, "600 K": 19.5, "1000 K": 22.5}, "isochoric_specific_heat_at_298_K_J_per_g_K": 1.11, "mean_on_site_force_constant_N_per_m": {"K": 41, "Li": 46, "Al": 235, "H": 60}, "rms_displacement_along_one_axis_at_298_K_Å": {"K": 0.124, "Li": 0.135, "Al": 0.096, "H": 0.164}, "rms_displacement_along_one_axis_at_0_K_Å": {"K": 0.061, "Li": 0.093, "Al": 0.055, "H": 0.144}, "rms_displacement_by_axis_at_298_K_Å": {"K": {"c": 0.131, "perpendicular to c": 0.12}, "Li": {"c": 0.121, "perpendicular to c": 0.141}, "Al": {"c": 0.094, "perpendicular to c": 0.097}, "H": {"c": 0.163, "perpendicular to c": 0.164}}}, "structure": {"cell": {"a": 5.564, "c": 27.142}, "sites": [["K", "6c", 0, 0, 0.127], ["K", "6c", 0, 0, 0.2863], ["Li", "6c", 0, 0, 0.4075], ["Al", "3a", 0, 0, 0], ["Al", "3b", 0, 0, 0.5], ["H", "18h", 0.1445, 0.8555, 0.4608], ["H", "18h", 0.1512, 0.8488, 0.0372]], "relaxed_in": "r²SCAN", "starting_structure": "a calculated one from the Materials Project"}, "ground_state": {"method": "r²SCAN", "program": "dft", "energy_above_hull_meV_per_atom": 0, "magnetic_order": "none"}, "notes_on_the_results": {"notes": ["The optical frequencies at Γ are without the shift of the longitudinal modes, which takes none above the highest.", "The zone's boundary is listed only where a wave doubles the cell. The softest mode there has 69% of its kinetic energy on K and 20% on Al, and moves the atoms mostly perpendicular to c."]}, "run_times": {"this_property": ["r²SCAN single point (20 atoms, 128 k-points): 15 s on 4 vCPUs (AMD EPYC).", "r²SCAN single point, 64 runs: from 8 s (20 atoms, 128 k-points) to 21 s (40 atoms, 64 k-points) on 16 vCPUs (AMD EPYC), summing to 16 min.", "r²SCAN DFPT permittivity and Born charges with their ground state (20 atoms, 32 k-points, further k-points of its own for the field's response): 10 s on 16 vCPUs (AMD EPYC).", "phonopy, phonon spectrum and thermal properties from given force constants (20 atoms): 20 s on 4 vCPUs (Intel Xeon).", "phonopy, phonon density of states from given force constants (20 atoms): 8 s on 4 vCPUs (Intel Xeon).", "phonopy, phonon dispersion from given force constants (20 atoms): 2 s on 4 vCPUs (Intel Xeon).", "Together these used 4.3 vCPU-hours."]}}